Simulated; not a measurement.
{"formula": "Sc2PdSi", "space_group": "Amm2", "property": "optical response and colour of a metal", "method": {"name": "r²SCAN", "program": "dft", "known_error": "In our tests on 21 metals, its reflectance near 633 nm missed the measured one by 4 percentage points in the median, but by 19 to 28 in copper, TiN and AuAl₂, and in an earlier test by 38 in VN."}, "notes": ["The spectrum is that of independent particles, without local fields or spin–orbit coupling. The free electrons' damping isn't calculated, but taken as 0.1 eV. The transitions between bands are smeared by 0.1 eV, and their lifetimes, which would smooth peaks and dips, are left out.", "A reflectance is a flat surface's at normal incidence, and the colour is that of its mirror reflection in daylight. They and ε are means over polarisations. The film is free-standing and has that mean ε, and the sunlight is AM1.5G. The sphere is far smaller than the wavelength, and a value for a range is a mean over photon energy.", "The lowest plasmon is taken as the first energy at which ε₁ rises through zero with an ε₂ under 2, or under 5 if that zero is sharp. The strongest peak of energy loss can lie far higher. Over 8 eV ε₁ often grazes zero, so the plasmon can be many eV wide, and another zero could have counted. Its energy hasn't been tested against measurement."], "structure": {"cell": {"a": 4.165, "b": 3.513, "c": 10.189}, "sites": [["Sc", "2a", 0, 0, 0], ["Sc", "2b", 0.5, 0, 0.288], ["Pd", "2a", 0, 0, 0.7201], ["Si", "2b", 0.5, 0, 0.5646]], "relaxed_in": "r²SCAN", "starting_structure": "a guess, made by putting other elements into a known structure and scaling its cell"}, "values": {"unscreened_plasma_energy_of_free_electrons_eV": 3.41, "least_unscreened_plasma_energy_over_polarisations_eV": 1.82, "polarisation_of_plasmon_and_onset": "along b", "lowest_plasmon_eV": 14.19, "interband_onset_eV": null, "reflectance_percent": {"450 nm": 46, "550 nm": 53, "633 nm": 52, "650 nm": 52}, "permittivity_at_633_nm": {"ε1": 0.66, "ε2": 17}, "interband_ε2": {"0.5 eV": 23, "0.75 eV": 32, "1 eV": 40, "1.25 eV": 29, "1.5 eV": 21, "2 eV": 17, "3 eV": 11, "5 eV": 9.0}, "colour_CIELAB": {"L*": 77, "a*": -2, "b*": 5, "C*": 6}, "sunlight_absorbed_by_an_opaque_piece_percent": 45, "daylight_through_a_10_nm_film_percent": 27, "width_of_hyperbolic_range_eV": 0.27, "absorption_of_a_small_sphere_in_water_um2_per_um3": {"400 to 700 nm": 18, "700 to 1350 nm": 5.4}, "mean_interband_ε2_from_800_to_2500_nm": 31}, "ground_state": {"method": "r²SCAN", "program": "dft", "energy_above_hull_meV_per_atom": 42, "magnetic_order": "none"}, "notes_on_the_results": {"notes": ["The free electrons' plasma energy is 3.41 eV (2.1 along a, 5.2 along b and 1.8 along c). The plasmon is given for light polarised along b, where the crystal conducts best. That polarisation's ε₁ first rises through zero at 2.58 eV, but with an ε₂ of 9.7 that is too damped to count as a plasmon. The lowest zero that is sharp, or has little loss, is the plasmon at 14.19 eV.", "Up to 8 eV, the mean ε₂ of the transitions between bands has a local peak of 40 at 1.0 eV. For light polarised along b, the ε₂ of the transitions between bands is already over 1 at 0.3 eV, the lowest energy that is looked at, so no onset is given. A clear window, in which it stays under 1 just above the plasmon, is looked for only where the plasmon lies under 5 eV.", "At 633 nm, by axis, ε is 1.0 + 18i along a, −4.2 + 15i along b and 5.2 + 19i along c. Depending on the polarisation, it reflects 51% along a, 55% along b and 49% along c, a contrast of 6 points.", "The absorption of a small sphere of it in water has no strong, clear peak between 0.5 and 5 eV, but rises to 56 μm² per μm³ by 5 eV. The sphere's plasmon needs ε₁ near −3.5 and a small ε₂.", "From 0.3 eV, the lowest energy that is looked at, to 0.57 eV the crystal is hyperbolic: ε₁ is negative for one polarisation and positive for another, and in both larger in size than ε₂. The loss matters least at 0.35 eV, where ε is 3.5 + 26i along a, −157 + 70i along b and 31 + 13i along c. Its upper end is set by the negative ε₁, and just beyond it ε is −43 + 44i along b."]}, "run_times": {"this_property": ["r²SCAN single point with independent-particle optics (4 atoms, 756 k-points, 378-point k-mesh for the optics, 61 bands, k·p interpolation between the k-points): 49 s on 4 vCPUs (AMD EPYC)."]}}